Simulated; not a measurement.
{"formula": "YAsS3", "space_group": "Ama2", "property": "band gap under pressure", "method": {"name": "r²SCAN+rVV10, from cells of slightly less and more volume with the shape and atoms relaxed, at 0 K", "program": "dft", "known_error": "In our tests of r²SCAN on nine mostly stiff crystals without moments, the gap's dE/d ln V was on average 1.0 eV from the measured one and its dE/dP 7 meV per GPa, though a soft crystal's error per GPa can be many times that."}, "notes": ["The remaining notes are on the crystal's structure and ground state.", "The gap in r²SCAN+rVV10 is typically 20 to 30% too narrow, by our tests."], "caution": "Some of these results are doubtful; see the notes after them.", "values": {"gap_slope_with_pressure_meV_per_GPa": null, "gap_slope_with_log_volume_eV": null, "least_direct_gap_slope_with_log_volume_eV": null, "hydrostatic_bulk_modulus_GPa": 19.1}, "structure": {"cell": {"a": 10.147, "b": 7.558, "c": 7.006}, "sites": [["Y", "4a", 0, 0, 0], ["As", "4b", 0.25, 0.1793, 0.3726], ["S", "4b", 0.25, 0.3858, 0.6089], ["S", "8c", 0.0794, 0.2913, 0.2028]], "relaxed_in": "r²SCAN+rVV10", "starting_structure": "a calculated one from the Alexandria database"}, "ground_state": {"method": "r²SCAN+rVV10", "program": "dft", "energy_above_hull_meV_per_atom": 82, "band_gap_eV": 1.84, "magnetic_order": "none"}, "notes_on_the_results": {"notes": ["With 2% less and more volume (steps of 0.02 in ln V), and the shape and atoms relaxed, the pressure changes by +0.39 and −0.37 GPa, which is a bulk modulus of 19.1 GPa. Each 1% of volume changes a by 0.11%, b by −0.35% and c by 1.24%.", "The r²SCAN+rVV10 gap changes by −80 meV when squeezed and by +91 meV when stretched. Those make no single slope. The squeezed side alone gives a dE/d ln V of 4.02 eV and the stretched side 4.53, and neither counts as a result.", "The least direct gap changes by −80 meV when squeezed and by +91 meV when stretched. Those make no single slope. The squeezed side alone gives a dE/d ln V of 4.02 eV and the stretched side 4.53, and neither counts as a result."]}, "run_times": {"this_property": ["r²SCAN+rVV10 relaxation in a fixed cell, 6 runs (10 atoms, 144 k-points): from 12 s (4 steps) to 16 s (5 steps) on 16 vCPUs (AMD EPYC), summing to 83 s.", "r²SCAN+rVV10 single point with band energies, 3 runs (10 atoms, 48 k-points): from 11 s (bands at 20 k-points) to 18 s (bands at 29 k-points) on 4 vCPUs (AMD EPYC), summing to 41 s.", "Together these used 25 vCPU-minutes."]}}